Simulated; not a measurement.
{"formula": "ZrIr4Zn2Ge", "space_group": "P4/mmm", "property": "Mössbauer parameters", "of": {"nucleus": "193Ir"}, "method": {"name": "r²SCAN", "program": "dft", "known_error": "These runs use's own PAW data, which differ from the ground state's."}, "notes": ["Spin–orbit coupling is left out, which can move the gradients at and beside Ir. In our tests it moved some heavy elements' by next to nothing, and Bi's in Bi₂Se₃ by over half."], "values": {"sites": {"Ir": {"isomer_shift_mm_per_s": -0.51, "quadrupole_splitting_mm_per_s": 1.67, "Vzz_1e21_V_per_m2": 10.6, "asymmetry": 0.41, "Vzz_axis": "along c"}}}, "structure": {"cell": {"a": 4.19, "c": 6.676}, "sites": [["Zr", "1a", 0, 0, 0], ["Ir", "4i", 0, 0.5, 0.2705], ["Zn", "1b", 0, 0, 0.5], ["Zn", "1c", 0.5, 0.5, 0], ["Ge", "1d", 0.5, 0.5, 0.5]], "relaxed_in": "r²SCAN", "starting_structure": "a calculated one from the Open Quantum Materials Database"}, "ground_state": {"method": "r²SCAN", "program": "dft", "energy_above_hull_meV_per_atom": 39, "magnetic_order": "none"}, "notes_on_the_results": {"notes": ["The parameters are for atoms at rest. Velocities are for the γ ray of 73 keV. The splitting has the sign of eQVzz, for the ground level's tabulated quadrupole moment Q of +751 mb (Stone, IAEA, INDC(NDS)-0833, 2021).", "By Löwdin's projections in the DFT code, Ir's d orbitals hold 8.24 electrons, and dxy + dx²−y² − (dxz + dyz)/2 − dz² is −0.08, with z along the axis of Vzz. These counts move charge from anions to cations, so they compare only between sites with like neighbours, and to about 0.03 electron. A positive imbalance makes Vzz more positive, but uneven p orbitals, which aren't counted, often outweigh it.", "The isomer shift is against Ir metal, from the density at the nucleus by a straight line that is fitted to the measured shifts of 7 sites. So few sites make the known error itself unsure, and five of them are complex ions, which we calculated in salts of our own choice."]}, "run_times": {"this_property": ["r²SCAN single point with electric field gradients (8 atoms, 3,388 k-points): 62 s on 4 vCPUs (Intel Xeon).", "r²SCAN single point with electric field gradients on a coarser k-mesh as a check (8 atoms, 1,536 k-points): 49 s on 4 vCPUs (Intel Xeon).", "r²SCAN single point (8 atoms, 720 k-points): 21 s on 4 vCPUs (AMD EPYC).", "Together these used 8.8 vCPU-minutes."]}}